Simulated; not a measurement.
{"formula": "Sr4Al6MoO16", "space_group": "I-4m2", "property": "orbital make-up of the electronic states", "method": {"name": "r²SCAN, with Löwdin's projections of the states", "program": "our DFT code", "known_error": "In our tests on 61 crystals, our DFT code and VASP agreed within 0.05 eV on a centre and 1 point on a share nine times in ten, but another choice of orbitals often changes a share by 10 to 60% of itself, and typically moves a centre by 0.1 eV, or by 0.3 for an early metal's d and 0.7 for a metal's p."}, "notes": ["Our DFT code projects the states on free atoms' orbitals, made orthogonal by Löwdin's method, and our own script averages over energy, so counts and shares are approximate.", "A shell's centre is the mean energy of the middle 80% of its filled states, over all its element's atoms, and its marks are the means around their 10% and 90% points. Its count includes its share of the bonds, so a formally empty shell has one too.", "What a shell has below the lowest energy that is counted, as in the 2s bands of N, O and F, is left out, so its count can be short.", "Energies are from the valence-band top, and states are counted down to −12 eV. A shell may have gaps between its marks, so its centre is a mean and needn't be a level. Weight in a distant band can pull a mark far out, and the centre too.", "The shares of the highest filled and the lowest empty state are means over any states that are degenerate with them. Those within 0.3 eV can differ, since a flatter band nearby can outweigh that state.", "The rest of the states lies in shells that aren't named, such as most elements' outer s, or in no orbital, as between the atoms. Most metals' empty p shells aren't projected on, so their neighbours' counts and shares take in part of that weight.", "The empty d shell of Sr is projected on for the shares, and not for the counts.", "The d shell of Sr is wide enough to take in part of the neighbours' states, so its weight in the filled states can be too high.", "The remaining notes are on the crystal's structure and ground state.", "In a wide-gap oxide of Ti, V, Nb, Ta, Mo or W, the gap in r²SCAN is typically 0 to 15% below the measured edge of absorption, by our tests."], "structure": {"cell": {"a": 9.409, "c": 9.595}, "sites": [["Sr", "8g", 0.2416, 0.2416, 0], ["Al", "2a", 0, 0, 0], ["Al", "2b", 0, 0, 0.5], ["Al", "8i", 0.2481, 0, 0.254], ["Mo", "2c", 0, 0.5, 0.25], ["O", "8h", 0.3388, 0.8388, 0.25], ["O", "8i", 0.1536, 0, 0.0988], ["O", "8i", 0.1641, 0, 0.4155], ["O", "8i", 0.347, 0, 0.858]], "relaxed_in": "r²SCAN", "starting_structure": "a calculated one from the Materials Project"}, "values": {"filled_shells": {"Al 3p": {"electrons_per_atom": 0.7, "centre_eV": -2.93, "lower_mark_eV": -4.2, "upper_mark_eV": -1.4}, "Mo 4d": {"electrons_per_atom": 3.5, "centre_eV": -4.03, "lower_mark_eV": -4.2, "upper_mark_eV": -3.7}, "O 2p": {"electrons_per_atom": 5.2, "centre_eV": -2.05, "lower_mark_eV": -4.3, "upper_mark_eV": -0.7}}, "shares_within_0.3_eV_of_the_valence_band_top_percent": {"O 2p": 97, "Sr 4d": 1, "the rest": 1}, "shares_within_0.3_eV_of_the_conduction_band_bottom_percent": {"Mo 4d": 55, "O 2p": 34, "Sr 4d": 5, "Al 3p": 1, "the rest": 6}, "shares_of_the_highest_filled_state_percent": {"O 2p": 99, "the rest": 1}, "shares_of_the_lowest_empty_state_percent": {"Mo 4d": 58, "O 2p": 29, "Sr 4d": 7, "the rest": 5}}, "ground_state": {"method": "r²SCAN", "program": "our DFT code", "energy_above_hull_meV_per_atom": 9, "magnetic_order": "none"}, "run_times": {"this_property": ["Our DFT code, r²SCAN single point with density of states, 2 runs (27 atoms, 4×4×4 k-mesh, 9×9×9 k-mesh for the density of states): 47 to 54 s each on 16 vCPUs (AMD EPYC).", "Of these, the runs added for the analysis of the shells (methods run: r²SCAN) used 14 vCPU-minutes.", "Of these, the runs added for the analysis of the band edges (methods run: r²SCAN) used 13 vCPU-minutes.", "A calculation may also rest on runs that weren't added for it."]}}